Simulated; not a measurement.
{"property": "core-level binding energies and their shifts (XPS)", "surface": "bare cubic TaN(100), distorted", "species": "SiHCl3 (trichlorosilane), after a reaction on the surface. It is split into Cl2HSi (bonded to the surface's Ta) and Cl (bonded to the surface's Ta). Within the adsorbate 1 Si–Cl bond opened.", "structure_from": "r²SCAN+rVV10 in our DFT code relaxed it, after a search with a learned potential. That search was for the whole adsorbate and met this product on the way, so other products may lie lower, and the barrier to it wasn't calculated. In that functional it lies at -3.64 eV from the clean slab and the free adsorbate.", "series": ["Core levels of the products of the adsorption of the chlorosilanes on bare cubic TaN(100), distorted, changing the number of Cl"], "slab": "The slab was cut from the bulk crystal, with 3 atomic layers. The lowest is held at the bulk's places. The best arrangements from annealing with the learned potential PET-MAD-S were at most 0.01 eV lower in DFT. Here its cell has 48 Ta, 48 N, Si, H and 3 Cl in all, on 1.54 nm², which makes 0.65 of the added species per nm². Real cubic TaN has vacancies. This perfect, thin slab distorts, which lifts one top N in four and lowers the energy by about 0.17 eV for each top Ta. That pattern is this cell's, not a measured one, and an adsorbate can change it. The clean face is metastable, as a rearranged form of a slab of 64 atoms lies about 0.9 eV lower in r²SCAN+rVV10.", "definition": "A binding energy is the energy that takes one electron out of that atom's core shell, with the other electrons relaxed and the nuclei held, as in the main line of an X-ray photoelectron spectrum (XPS). It counts from the Fermi level. For a shift from a gas, the clean face's work function is added. A shift is this line less the other, so that a positive one is a higher binding energy. Its initial-state part is the change in the depth of the shell's Kohn–Sham level without a hole, and its final-state part is the rest, which is negative where the hole is better screened. Satellites, multiplets and vibrations are left out.", "method": "Plane-wave PAW DFT in VASP 6.6.1, in r²SCAN, RPBE and PBEsol, all on that one structure, with a cutoff of 450 eV, real-space projectors, Gaussian smearing of 0.15 eV, a Γ-centred 3×3 mesh, and the Coulomb kernel cut off across the vacuum. The PAW files are Ta_pv, N_GW, Si_GW, H and Cl_GW. Each energy is the difference of two self-consistent total energies, with and without the hole (ΔSCF). The hole is spherical and has no spin, and the rest of the core is frozen. The runs have no spin. The electron goes to the Fermi level. Our own classical correction, for a charge and its mirror image with the calculated dipole, takes out the repulsion of the hole's periodic images. Charges are Bader's, from critic2, and count the hole's own. They're only a rough guide to a shift, since a hole makes its atom's basin swell, and the border between two atoms of one element moves easily. So a species' gain of Bader electrons overstates what the hole draws from the slab, most of all where its atom is bonded to the surface. A bond here is a distance within about 0.4 Å of the sum of two covalent radii. For H that is 0.3 Å, so a line's fragment may be named without an H that bridges to the surface.", "scale": "The calculation gives only differences, so each functional is made to match one measured line of each element, which no shift depends on: Si 2p3/2 at 107.1 eV in SiH4 gas (our estimate from the 107.3 eV that Ozaki et al., 2016 give for Si 2p, which we take for the doublet's centre); Cl 2p3/2 at 207.39 eV in HCl gas (as given by Beach, 1985); Ta 4f7/2 at 21.6 eV from the Fermi level in tantalum (as given by the X-Ray Data Booklet); N 1s at 405.52 eV in NH3 gas (as given by Jana and Herbert, 2023).", "known_errors": "Our lab check was on faces of metals, clean and with atoms or small molecules. r²SCAN missed 19 measured shifts of the substrate's own top atoms by 0.07 eV on average, or 20% of their mean size (RPBE by 0.06 eV and PBEsol by 0.06 eV), and by 0.1 at most, and had the right sign in 15 of the 15 of 0.2 eV or more. It missed 34 binding energies by 0.20 eV on average, or 0.05% (RPBE by 0.26 eV and PBEsol by 0.27 eV), and by 0.7 at most. In a change of those from one species or surface to another it missed by 0.29 eV, or 23% of the changes' mean size. That met our own marks. It had no case like this one, with such a species on this sort of substrate, so these values' errors may be larger. The scale of Ta is set in a metallic crystal, and carries over to other materials less well. On such scales r²SCAN's binding energies of gases were off from measurements by -0.1 to +0.1 eV for Sn, -1.2 to -0.3 eV for Ti, -1.1 to -0.3 eV for Cr, +0.3 to +0.4 eV for Fe and +0.2 to +0.9 eV for Co (at most 0.3%), and no other element was tested. A distance between such a line and another element's has that error too, and shifts between like compounds should be surer. On the molecules by which we chose the PAW files, r²SCAN's shifts differed on average from those of all-electron PySCF, whose whole core relaxes, by 0.18 eV for Si (7%; 6 molecules; 0.11 eV in the final-state part alone), 0.09 eV for Cl (3%; 7 molecules; 0.03 eV in the final-state part alone), 0.19 eV for Ta (6%; 3 molecules; 0.07 eV in the final-state part alone) and 0.04 eV for N (1%; 8 molecules; 0.02 eV in the final-state part alone). In tests on Al, Cu or Ru, a line moved by 0.02 eV on average and 0.07 at most with the holes twice as far apart, at the same coverage (6 holes, in PBEsol); by 0.01 eV on average and 0.02 at most with a finer k-mesh (6 holes, in PBEsol); by 0.04 eV on average and 0.14 at most with a cutoff of 600 eV and exact projectors (6 holes, in r²SCAN). At the top of a tall species the holes' distance moved one by 0.11 eV. No thicker slab of a metal was tested. No shift of a surface species from a free molecule was checked against measurements, and such a one also has the error of the face's vacuum level. The lines are for this coverage, and include the field of the species in the other cells. In three PBEsol tests outside metals, a quarter of the coverage moved a line by 0.14 to 0.37 eV, or 14 to 27% of the species' change to the vacuum level. A line also depends on its structure: bonds 0.02 Å shorter moved one molecule's Hf 4f by 0.22 eV.", "substrate": {"about": "Its own lines are of a hole in a supercell of 128 atoms of the bulk crystal, at the slab's calculated lattice. The scales' crystals have lattices of their own, so even a pure metal's line can differ a little from the one that sets its scale.", "doubt": "Ta's levels in the clean slab's middle lie 0.8 eV higher than the bulk's, from the Fermi level in r²SCAN. So the slab is probably too thin, or too distorted, and its lines and shifts may be off by as much.", "binding_energy_eV": {"Ta 4f7/2": {"r²SCAN": 24.02, "RPBE": 23.92, "PBEsol": 23.89}, "N 1s": {"r²SCAN": 398.42, "RPBE": 398.45, "PBEsol": 398.64}}, "clean_face's_work_function_eV": {"r²SCAN": 3.28, "RPBE": 3.18, "PBEsol": 3.49}, "work_function_with_the_species_in_r²SCAN_eV": 3.76}, "lines": [{"line": "Si 2p3/2", "atom": "Si1", "which_is": "Si in Cl2HSi, bonded to H and 2 Cl, and to Ta of the surface", "atoms_like_it_with_itself": 1, "bond_lengths_ang": {"H": [1.49], "Cl": [2.2, 2.22], "surface Ta": [2.6]}, "height_over_the_clean_face's_outermost_heavy_atom_ang": 1.9, "binding_energy_eV": {"r²SCAN": 101.45, "RPBE": 101.36, "PBEsol": 101.39}, "shifts": [{"from": "free SiHCl3's Si bonded to H and 3 Cl", "eV": {"r²SCAN": -4.81, "RPBE": -4.77, "PBEsol": -4.5}, "initial-state_part_in_r²SCAN_eV": -1.79, "final-state_part_in_r²SCAN_eV": -3.02}], "in_r²SCAN": {"bader_charge_without_and_with_the_hole_e": [1.56, 0.81], "species'_gain_of_bader_electrons_with_the_hole": 0.97, "correction_for_the_hole's_images_already_included_eV": 0.0}}, {"line": "Cl 2p3/2", "atom": "Cl2", "which_is": "Cl, bonded to Ta of the surface", "atoms_like_it_with_itself": 1, "bond_lengths_ang": {"surface Ta": [2.41]}, "height_over_the_clean_face's_outermost_heavy_atom_ang": 1.9, "binding_energy_eV": {"r²SCAN": 198.5, "RPBE": 198.5, "PBEsol": 198.46}, "shifts": [{"from": "free SiHCl3's Cl bonded to Si", "eV": {"r²SCAN": -4.82, "RPBE": -4.83, "PBEsol": -4.64}, "initial-state_part_in_r²SCAN_eV": -2.2, "final-state_part_in_r²SCAN_eV": -2.62}], "in_r²SCAN": {"bader_charge_without_and_with_the_hole_e": [-0.67, -0.01], "species'_gain_of_bader_electrons_with_the_hole": 0.42, "correction_for_the_hole's_images_already_included_eV": -0.02}}, {"line": "Cl 2p3/2", "atom": "Cl3", "which_is": "Cl in Cl2HSi, bonded to Si, and to Ta of the surface", "atoms_like_it_with_itself": 2, "bond_lengths_ang": {"Si": [2.22], "surface Ta": [2.67]}, "height_over_the_clean_face's_outermost_heavy_atom_ang": 2.0, "binding_energy_eV": {"r²SCAN": 200.35, "RPBE": 200.26, "PBEsol": 200.21}, "shifts": [{"from": "free SiHCl3's Cl bonded to Si", "eV": {"r²SCAN": -2.98, "RPBE": -3.07, "PBEsol": -2.89}, "initial-state_part_in_r²SCAN_eV": -0.35, "final-state_part_in_r²SCAN_eV": -2.63}], "in_r²SCAN": {"bader_charge_without_and_with_the_hole_e": [-0.74, -0.09], "species'_gain_of_bader_electrons_with_the_hole": 0.54, "correction_for_the_hole's_images_already_included_eV": -0.02}}, {"line": "Ta 4f7/2", "atom": "Ta4", "which_is": "surface Ta bonded to 5 N, and to Cl of the species", "atoms_like_it_with_itself": 3, "bond_lengths_ang": {"N": [2.17, 2.18, 2.21, 2.23, 2.29], "species Cl": [2.68]}, "height_over_the_clean_face's_outermost_heavy_atom_ang": -0.6, "binding_energy_eV": {"r²SCAN": 24.03, "RPBE": 23.88, "PBEsol": 23.85}, "shifts": [{"from": "the substrate's own line", "eV": {"r²SCAN": 0.0, "RPBE": -0.04, "PBEsol": -0.05}, "initial-state_part_in_r²SCAN_eV": -0.08, "final-state_part_in_r²SCAN_eV": 0.08}], "in_r²SCAN": {"bader_charge_without_and_with_the_hole_e": [1.9, 1.4], "range_of_the_like_atoms'_initial-state_shifts_from_this_one_eV": [-0.04, 0.04], "correction_for_the_hole's_images_already_included_eV": 0.0}}, {"line": "Ta 4f7/2", "atom": "Ta5", "which_is": "surface Ta bonded to 5 N, and to Si of the species", "atoms_like_it_with_itself": 1, "bond_lengths_ang": {"N": [2.19, 2.2, 2.26, 2.26, 2.3], "species Si": [2.6]}, "height_over_the_clean_face's_outermost_heavy_atom_ang": -0.6, "binding_energy_eV": {"r²SCAN": 23.62, "RPBE": 23.49, "PBEsol": 23.46}, "shifts": [{"from": "the substrate's own line", "eV": {"r²SCAN": -0.4, "RPBE": -0.42, "PBEsol": -0.43}, "initial-state_part_in_r²SCAN_eV": -0.52, "final-state_part_in_r²SCAN_eV": 0.12}], "in_r²SCAN": {"bader_charge_without_and_with_the_hole_e": [1.76, 1.23], "correction_for_the_hole's_images_already_included_eV": 0.0}}], "agreement_of_the_functionals": {"shifts_whose_sign_they_agree_on": 4, "shifts_whose_sign_they_disagree_on": 0, "other_shifts_within_0.1_eV_of_zero_in_one_or_more": 1, "their_mean_span": "0.15 eV, or 6% of the shifts' mean size"}, "clean_face's_top_atoms'_binding_energies_in_r²SCAN_eV": ["Ta bonded to 5 N, 0.7 Å deep: 23.85"], "structure": {"about": "In Å, with z along the outward normal. The atoms with lines are numbered, and the rest of the species and the slab's nearest atoms follow.", "cell_ang": [[12.409, 0.0, 0.0], [0.0, 12.409, 0.0], [0.0, 0.0, 19.0]], "atoms": ["Si1 0.00 0.00 0.00", "Cl2 -0.40 -3.68 0.00", "Cl3 -0.21 2.20 0.13", "Ta4 2.65 -0.59 -2.50", "Ta5 -0.62 -0.45 -2.48", "H -0.33 -0.31 1.42", "Cl 2.16 -0.36 0.13", "N 2.56 -0.36 -4.66", "N 4.17 -2.09 -2.04", "N -2.08 -2.07 -2.26", "N -2.22 1.01 -2.17", "N 4.10 1.05 -2.24", "N 1.00 -2.08 -2.48", "N -0.58 -0.69 -4.73", "N 1.07 1.05 -2.50", "Ta -0.64 -3.72 -2.39", "Ta -0.62 2.50 -2.49", "Ta -1.95 1.03 -4.49", "Ta 3.98 -2.07 -4.51", "Ta 5.58 -0.54 -2.57", "Ta 2.65 -3.53 -2.56", "Ta 0.84 1.01 -4.65", "Ta 1.15 -2.06 -4.65", "Ta -3.62 -0.56 -2.59", "Ta 4.24 1.01 -4.56", "Ta -2.24 -2.09 -4.54", "N -2.22 -5.22 -2.13", "N 1.03 -5.20 -2.47", "Ta 2.69 2.70 -2.55", "N 1.02 4.14 -2.43", "N -2.06 4.14 -2.16"]}, "run_times": ["the ground state of a slab in VASP, in PBEsol and then RPBE and then r²SCAN (101 atoms): 1,423 s on 16 vCPUs (AMD EPYC).", "a core hole of a slab in VASP, in PBEsol and then RPBE and then r²SCAN, 5 runs (101 atoms): 2,421 to 6,753 s each on 16 vCPUs (AMD EPYC, Intel Xeon)."]}